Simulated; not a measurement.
{"formula": "Cs2Ag2SnS4", "space_group": "P4_2/mcm", "property": "Bader charges", "method": {"name": "r²SCAN+rVV10, with Bader's analysis of the density", "program": "our DFT code", "known_error": "In our tests on over 100 crystals, our DFT code's and VASP's mean charges of an element differed by 0.01 e in the median, and by about 0.3 e at most, in perchlorates, where our DFT code's match a calculation with all the electrons."}, "notes": ["A Bader charge is not an oxidation state: in a salt it's usually smaller, and in an alloy it also counts how the atoms share the space.", "Our own script averages the atoms' charges, and gives any maximum of the density on a bond between two like atoms of a non-metal or metalloid to those atoms.", "The values leave out spin–orbit coupling.", "The remaining notes are on the crystal's structure and ground state.", "r²SCAN+rVV10 puts Cu's and Ag's filled d levels too high, so such a compound's gap is typically 0.6 to 1.1 eV too narrow, and can close."], "caution": "The crystal's structure or ground state is in some doubt; see the notes after the results.", "values": {"mean_charges_e": {"Cs": 0.82, "Ag": 0.34, "Sn": 1.57, "S": -0.97}, "mean_basin_volumes_Å3": {"Cs": 37.4, "Ag": 22.6, "Sn": 16.3, "S": 31.5}}, "structure": {"cell": {"a": 6.288, "c": 13.304}, "sites": [["Cs", "4i", 0.2674, 0.2674, 0], ["Ag", "4e", 0, 0.5, 0.25], ["Sn", "2b", 0, 0, 0.25], ["S", "8o", 0.2223, 0.2223, 0.3539]], "relaxed_in": "r²SCAN+rVV10", "starting_structure": "a calculated one from the Open Quantum Materials Database"}, "ground_state": {"method": "r²SCAN+rVV10", "program": "our DFT code", "energy_above_hull_meV_per_atom": 57, "magnetic_order": "none"}, "notes_on_the_results": {"notes": ["The remaining notes are on the crystal's structure and ground state.", "The crystal lies 57 meV per atom above another structure of this formula, one from our own calculations in space group Fddd."]}, "run_times": {"this_property": ["Our DFT code, r²SCAN+rVV10 single point with Bader charges (18 atoms, 72 k-points): 93 s on 4 vCPUs (Intel Xeon)."]}}